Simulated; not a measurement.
{"formula": "BaMg2Bi2", "space_group": "P-3m1", "property": "point defect", "of": {"defect": "Fe on Mg's site"}, "method": {"name": "HSE06 supercell at one k-point, with the atoms held where r²SCAN+rVV10 left them after a search in PBEsol, and corrected for its size", "program": "VASP 6.6.1, with our DFT code for the band gap and the permittivities, and pydefect 0.10.1 for the correction", "known_error": "Twelve levels of V to Ni in five semiconductors, none an oxide or halide, lay 0.2 eV too near the valence band on average and up to 0.75."}, "notes": ["Charges from +4 to −2 were calculated, in a supercell of 50 atoms whose images lie 11.8 Å apart. There, at one mean-value k-point, away from Γ, VASP relaxed 32 defect structures with PBEsol, and then, with r²SCAN+rVV10, the best at each charge that the defect held. A relaxation stops, often at its first step in the second functional, once it is predicted to gain under 4 meV more in the first or 8 meV in the second, and that gain is counted. One that runs out of steps may have up to 50 meV left. The size correction (after Kumagai and Oba) uses a static permittivity of 15.5 to 17.2 by axis.", "Where Fe has a partly filled d or f shell, its levels are less sure, since its structures and spins are r²SCAN's, and a hybrid too can misplace such a shell.", "An electron that might trap itself beside it wasn't sought. Only the nearest neighbours are listed, so longer bonds may be left out.", "The remaining notes are on the crystal's structure and ground state.", "The ground state's two gaps alone don't show whether spin–orbit coupling has inverted the bands.", "Without spin–orbit coupling, the gap in r²SCAN+rVV10 of a compound of Pb, Bi or Po can be far wider than the real one, as it is in PbTe and Bi₂Te₃.", "With spin–orbit coupling a gap in r²SCAN+rVV10 is usually too narrow, unless the bands are inverted, so it needn't be nearer the real one than the gap without."], "caution": "Some of these results are doubtful; see the notes after them.", "values": {"host_band_gap_eV": 1.12, "stable_charges": [0, -1], "transition_levels": [{"charges": "0/-1", "above_valence_band_eV": 1.04, "below_conduction_band_eV": 0.08}]}, "structure": {"cell": {"a": 4.864, "c": 8.247}, "sites": [["Ba", "1a", 0, 0, 0], ["Mg", "2d", "1/3", "2/3", 0.3778], ["Bi", "2d", "1/3", "2/3", 0.7357]], "relaxed_in": "r²SCAN+rVV10", "starting_structure": "a measured one from the Crystallography Open Database"}, "ground_state": {"method": "r²SCAN+rVV10", "program": "our DFT code", "energy_above_hull_meV_per_atom": 0, "magnetic_order": "none"}, "notes_on_the_results": {"notes": ["VASP then ran HSE06 on three of the defect's structures and on the perfect cell, with the atoms held. Those are the states that were stable in r²SCAN or might become so, and the hybrid hasn't tested any other charge. The valence-band top is the perfect cell's highest level, moved by r²SCAN's step from its k-point to the true top, and the gap of 1.1 eV is HSE06's by our DFT code. These values leave out spin–orbit coupling, which narrows the ground state's gap by 0.59 eV.", "As the Fermi level rises through the gap, the defect's charge goes from 0 to −1. (0/−1) lies 1.04 eV above the valence-band top and 0.08 eV below the conduction-band bottom. No positive state was found to be stable in the gap (though the crossing (+1/0) lies only 0.23 eV inside the valence band).", "Counting from the valence-band top, the study from r²SCAN+rVV10's energies, in the same gap, has (+1/0) at 0.21 eV; (0/−1) at 0.87 eV.", "At a charge of 0, with four unpaired electrons and 97% of the atoms' spin on one Fe, it has 4 Bi at 2.85 to 2.90 Å and 3 Mg at 3.36 to 3.44 Å, where Mg had 4 Bi at 2.96 Å and 3 Mg at 3.46 Å. At a charge of −1, with three unpaired electrons and 98% of the atoms' spin on one Fe, it has 4 Bi at 2.90 to 2.93 Å and 3 Mg at 3.29 to 3.40 Å, where Mg had 4 Bi at 2.96 Å and 3 Mg at 3.46 Å.", "The level (0/−1) lies so near the conduction-band bottom that the charge −1 may not be stable."]}, "run_times": {"this_property": ["Our DFT code, r²SCAN single point, 2 runs (5 atoms): 4 s (75 k-points) and 6 s (288 k-points) on 4 vCPUs (AMD EPYC).", "Our DFT code, r²SCAN single point with band energies, 4 runs (5 atoms): from 5 s (75 k-points, bands at 12 k-points) to 8 s (75 k-points, bands at 68 k-points) on 4 vCPUs (AMD EPYC), summing to 26 s.", "Our DFT code, HSE06 single point with band energies (5 atoms, 144 k-points, bands at 2 k-points): 38 s on 16 vCPUs (AMD EPYC).", "Our DFT code, r²SCAN DFPT Γ-point phonons, permittivity and Born charges with their ground state (5 atoms, 196 k-points, 847-point k-mesh for the density and further k-points of its own for the field's response): 57 s on 16 vCPUs (AMD EPYC).", "pydefect, finite-size charge corrections, 37 runs: 2 to 3 s each on 4 vCPUs, summing to 76 s.", "Its runs, timed or not, include those on the perfect crystal, and the semilocal search for the defect's structures."]}}